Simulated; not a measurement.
{"formula": "ScZrNi2", "space_group": "Amm2", "property": "orbital make-up of the electronic states", "method": {"name": "r²SCAN, with Löwdin's projections of the states", "program": "our DFT code", "known_error": "In our tests on 61 crystals, our DFT code and VASP agreed within 0.05 eV on a centre and 1 point on a share nine times in ten, but another choice of orbitals often changes a share by 10 to 60% of itself, and typically moves a centre by 0.1 eV, or by 0.3 for an early metal's d and 0.7 for a metal's p."}, "notes": ["Our DFT code projects the states on free atoms' orbitals, made orthogonal by Löwdin's method, and our own script averages over energy, so counts and shares are approximate.", "A shell's centre is the mean energy of the middle 80% of its filled states, over all its element's atoms, and its marks are the means around their 10% and 90% points. Its count includes its share of the bonds, so a formally empty shell has one too.", "Energies are from the Fermi level, and states are counted down to −12 eV, or −17 for Sc 3d and Zr 4d. A shell may have gaps between its marks, so its centre is a mean and needn't be a level. Weight in a distant band can pull a mark far out, and the centre too.", "Densities of states are of both spins, and are converged to about 5%, except beside narrow peaks and in dips. Those at the Fermi level are averaged over about 0.1 eV, so beside a steep edge they take in its tail.", "The rest of the states lies in shells that aren't named, such as most elements' outer s, or in no orbital, as between the atoms. Most metals' empty p shells aren't projected on, so their neighbours' counts and shares take in part of that weight.", "The d shell of Sc is wide enough to take in part of the neighbours' states, so its weight in the filled states and at the Fermi level can be too high."], "structure": {"cell": {"a": 4.174, "b": 3.314, "c": 9.481}, "sites": [["Sc", "2a", 0, 0, 0], ["Zr", "2b", 0.5, 0, 0.279], ["Ni", "2a", 0, 0, 0.7202], ["Ni", "2b", 0.5, 0, 0.5606]], "relaxed_in": "r²SCAN", "starting_structure": "a calculated one from the Alexandria database"}, "values": {"filled_shells": {"Sc 3d": {"electrons_per_atom": 1.9, "centre_eV": -2.04, "lower_mark_eV": -3.8, "upper_mark_eV": -0.3}, "Zr 4d": {"electrons_per_atom": 3.2, "centre_eV": -2.29, "lower_mark_eV": -4.0, "upper_mark_eV": -0.4}, "Ni 3d": {"electrons_per_atom": 8.8, "centre_eV": -2.21, "lower_mark_eV": -3.2, "upper_mark_eV": -1.3}}, "states_at_the_fermi_level_per_eV_per_atom": 0.62, "mean_states_per_eV_per_atom_in_ranges_from_the_fermi_level": {"−1.5 to 0 eV": 0.81, "−0.3 to 0 eV": 0.61, "0 to 0.3 eV": 0.77, "0 to 1.5 eV": 0.94}, "shares_at_the_fermi_level_percent": {"Zr 4d": 32, "Sc 3d": 26, "Ni 3d": 20, "the rest": 22}, "states_at_the_fermi_level_per_eV_per_atom_of_its_element": {"Sc 3d": 0.63, "Zr 4d": 0.8, "Ni 3d": 0.25}}, "ground_state": {"method": "r²SCAN", "program": "our DFT code", "energy_above_hull_meV_per_atom": 15, "magnetic_order": "none"}, "notes_on_the_results": {"notes": ["Within 1.5 eV of the Fermi level the density of states, per eV and atom and averaged over about 0.1 eV, is highest (2.78) at the lower end of that range. Within 1.5 eV of the Fermi level it is lowest (0.51) at −1.10 eV."]}, "run_times": {"this_property": ["Our DFT code, r²SCAN single point with density of states (4 atoms, 1,089 k-points, 7,056-point k-mesh for the density of states): 26 s on 16 vCPUs (AMD EPYC)."]}}